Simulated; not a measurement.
{"formula": "C15H17N3O", "space_group": "P-1", "property": "band gap under pressure", "method": {"name": "r²SCAN+rVV10, from cells of slightly less and more volume with the shape and atoms relaxed, at 0 K", "program": "dft", "known_error": "In our tests of r²SCAN on nine mostly stiff crystals without moments, the gap's dE/d ln V was on average 1.0 eV from the measured one and its dE/dP 7 meV per GPa, though a soft crystal's error per GPa can be many times that."}, "notes": ["Its molecules, chains or layers are only weakly bound to one another, so the modulus, and any slope per GPa, is rough.", "The remaining notes are on the crystal's structure and ground state.", "In a crystal of molecules, the gap in r²SCAN+rVV10 was typically 35 to 45% narrower than by G₀W₀ in our tests."], "caution": "Some of these results are doubtful; see the notes after them.", "structure": {"cell": {"a": 6.767, "b": 6.984, "c": 14.645, "alpha": 81.01, "beta": 82.1, "gamma": 65.63}, "sites": [["C", "2i", 0.0147, 0.1785, 0.3565], ["C", "2i", 0.0638, 0.0677, 0.7178], ["C", "2i", 0.0631, 0.0454, 0.2867], ["C", "2i", 0.1427, 0.308, 0.3595], ["C", "2i", 0.1612, 0.8057, 0.5774], ["C", "2i", 0.2173, 0.6625, 0.5031], ["C", "2i", 0.2357, 0.0529, 0.6516], ["C", "2i", 0.2303, 0.5174, 0.8445], ["C", "2i", 0.2457, 0.3231, 0.8893], ["C", "2i", 0.2831, 0.9227, 0.5817], ["C", "2i", 0.3937, 0.5265, 0.7769], ["C", "2i", 0.4108, 0.8553, 0.1984], ["C", "2i", 0.4199, 0.1336, 0.8689], ["C", "2i", 0.427, 0.9272, 0.9159], ["C", "2i", 0.4308, 0.6557, 0.2443], ["H", "2i", 0.0289, 0.1635, 0.7743], ["H", "2i", 0.0527, 0.4728, 0.3319], ["H", "2i", 0.0822, 0.71, 0.4596], ["H", "2i", 0.0937, 0.6602, 0.8625], ["H", "2i", 0.1076, 0.0668, 0.9706], ["H", "2i", 0.1178, 0.3213, 0.9421], ["H", "2i", 0.1723, 0.3103, 0.4307], ["H", "2i", 0.2517, 0.4993, 0.5331], ["H", "2i", 0.2487, 0.1704, 0.187], ["H", "2i", 0.2992, 0.2487, 0.3191], ["H", "2i", 0.2998, 0.6332, 0.9786], ["H", "2i", 0.3351, 0.1393, 0.6562], ["H", "2i", 0.3103, 0.7055, 0.0777], ["H", "2i", 0.3055, 0.6461, 0.2969], ["H", "2i", 0.3593, 0.6645, 0.4585], ["H", "2i", 0.3846, 0.6773, 0.7412], ["H", "2i", 0.4193, 0.9069, 0.5306], ["O", "2i", 0.4174, 0.2449, 0.0946], ["N", "2i", 0.2262, 0.7527, 0.0198], ["N", "2i", 0.2341, 0.0351, 0.2183], ["N", "2i", 0.2488, 0.9353, 0.9732]], "relaxed_in": "r²SCAN+rVV10", "starting_structure": "a measured one from the Crystallography Open Database"}, "values": {"gap_slope_with_pressure_meV_per_GPa": -50.3, "gap_slope_with_log_volume_eV": 0.65, "least_direct_gap_slope_with_log_volume_eV": 0.36, "hydrostatic_bulk_modulus_GPa": 12.9}, "ground_state": {"method": "r²SCAN+rVV10", "program": "dft", "energy_above_hull_meV_per_atom": 164, "band_gap_eV": 2.84, "magnetic_order": "none"}, "notes_on_the_results": {"notes": ["With 2% less and more volume (steps of 0.02 in ln V), and the shape and atoms relaxed, the pressure changes by +0.28 and −0.23 GPa, which is a bulk modulus of 12.9 GPa. Each 1% of volume changes a by 0.35%, b by 0.37% and c by 0.34%, and the angles too.", "The r²SCAN+rVV10 gap changes by −13 meV when squeezed and by +13 meV when stretched, so dE/d ln V is 0.65 eV and dE/dP is −50.3 meV per GPa.", "The least direct gap changes by −8 meV when squeezed and by +7 meV when stretched, so its dE/d ln V is 0.36 eV and its dE/dP is −28.0 meV per GPa.", "A slope of under 1 eV in the volume is within the method's error, so even its sign is unsure."]}, "run_times": {"this_property": ["r²SCAN+rVV10 relaxation in a fixed cell, 11 runs (72 atoms, 72 k-points): from 50 s (1 step) to 5.5 min (11 steps) on 16 vCPUs (Intel Xeon), summing to 29 min.", "r²SCAN+rVV10 single point with band energies, 3 runs (72 atoms, 18 k-points, bands at 38 k-points): 21 to 27 s each on 16 vCPUs (Intel Xeon), summing to 72 s.", "Together these used 7.9 vCPU-hours."]}}